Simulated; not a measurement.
{"formula": "La2SbN", "space_group": "P4/nmm", "property": "electric field gradients and quadrupole couplings", "method": {"name": "r²SCAN+rVV10", "program": "dft", "known_error": "In our tests on 74 crystals, 83 quadrupole couplings of various elements lay typically 10% from the measured ones, and within 25% four times in five, though small ones can be far off."}, "notes": ["The gradients are for atoms at rest. Vzz is the tensor's principal value of largest size. A coupling is the size of eQVzz/h, for the isotope's tabulated quadrupole moment Q (Stone, IAEA, INDC(NDS)-0833, 2021). A site's number counts its element's sites in the structure's order.", "Spin–orbit coupling is left out, which can move the gradients at and beside Sb. In our tests it moved some heavy elements' by next to nothing, and Bi's in Bi₂Se₃ by over half."], "caution": "Some of these results are doubtful; see the notes after them.", "values": {"sites": {"La1": {"Vzz_1e21_V_per_m2": 11.7, "asymmetry": 0.0, "isotope": "139La", "quadrupole_coupling_size_MHz": 58.2, "highest_NQR_line_MHz": 12.5}, "La2": {"Vzz_1e21_V_per_m2": -16.7, "asymmetry": 0.0, "isotope": "139La", "quadrupole_coupling_size_MHz": 83.1, "highest_NQR_line_MHz": 17.8}, "Sb": {"Vzz_1e21_V_per_m2": -0.75, "asymmetry": 0.0, "Vzz_axis": "along c (along its bonds to La and N)", "isotope": "121Sb", "quadrupole_coupling_size_MHz": 9.84, "highest_NQR_line_MHz": 2.95}, "N": {"Vzz_1e21_V_per_m2": -1.32, "asymmetry": 0.0, "isotope": "14N", "quadrupole_coupling_size_MHz": 0.653, "highest_NQR_line_MHz": 0.49}}}, "structure": {"origin_choice": 2, "cell": {"a": 4.775, "c": 9.41}, "sites": [["La", "2a", 0.75, 0.25, 0], ["La", "2c", 0.25, 0.25, 0.3309], ["Sb", "2c", 0.25, 0.25, 0.7009], ["N", "2c", 0.25, 0.25, 0.0902]], "relaxed_in": "r²SCAN+rVV10", "starting_structure": "a calculated one, made by putting other elements into a structure from the Materials Project or the Crystallography Open Database and relaxing it with the learned potential PET-OMat"}, "ground_state": {"method": "r²SCAN+rVV10", "program": "dft", "energy_above_hull_meV_per_atom": 0, "magnetic_order": "none"}, "notes_on_the_results": {"notes": ["At Sb, a coarser mesh of k-points changes the gradient by 5%.", "By Löwdin's projections, Sb's p orbital along the axis of Vzz holds 1.34 electrons, and the two across it 1.32 each on average. These counts move charge from anions to cations, so they compare only between sites with like neighbours, and to about 0.03 electron. In our tests an imbalance of under 0.2 electron followed the gradient poorly.", "At La1, La2 and N, a coarser mesh of k-points may change the gradient by up to a quarter, or by 0.04 × 10²¹ V/m² where it is small.", "The remaining notes are on the crystal's structure and ground state.", "The ground state's bands, in r²SCAN+rVV10, touch or overlap only slightly, and that functional can close a real gap."]}, "run_times": {"this_property": ["r²SCAN+rVV10 single point with electric field gradients, 2 runs (8 atoms): 11 s (968 k-points) and 16 s (1,728 k-points) on 16 vCPUs (AMD EPYC).", "r²SCAN+rVV10 single point (8 atoms, 432 k-points): 28 s on 4 vCPUs (AMD EPYC).", "Together these used 9.1 vCPU-minutes."]}}